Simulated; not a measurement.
{"formula": "Sr2MnO4", "space_group": "P2_1/c", "property": "band gap", "method": {"name": "HSE06, without phonons or spin–orbit coupling", "program": "dft", "known_error": "In our tests on 44 magnetic insulators of 3d metals, HSE06 missed the measured gap, mostly an edge of absorption, by 0.7 eV on average, and was usually too wide."}, "notes": ["Coordinates of k are in the reciprocal axes of the conventional cell.", "The remaining notes are on the crystal's structure and ground state.", "r²SCAN+U can choose the wrong magnetic order, or give one to a crystal that really has none."], "caution": "The crystal's structure or ground state is in some doubt; see the notes after the results.", "values": {"band_gap_eV": 2.46, "gap_type": "indirect, but nearly direct", "valence_top_at": "zone-boundary point k = (0.5, 0, 0)", "conduction_bottom_at": "zone-boundary point k = (0.5, 0, −0.5)", "least_direct_gap_eV": 2.47, "least_direct_gap_at": "zone-boundary point k = (0.5, 0, 0)", "sizes_of_the_largest_moments_within_atomic_spheres_μB": {"Mn": 2.33}}, "measured": ["Measured on Sr2MnO4 (K2NiF4 type, I4/mmm): ordered moment 2.42 μB (for Mn, along c, neutron diffraction)."], "structure": {"cell": {"a": 5.735, "b": 7.336, "c": 10.97, "beta": 116}, "sites": [["Sr", "4e", 0.0174, 0.0116, 0.3027], ["Sr", "4e", 0.298, 0.6469, 0.5729], ["Mn", "4e", 0.3487, 0.2153, 0.5813], ["O", "4e", 0.1392, 0.1702, 0.1336], ["O", "4e", 0.2539, 0.1565, 0.9247], ["O", "4e", 0.2941, 0.521, 0.0741], ["O", "4e", 0.3186, 0.7675, 0.3051]], "relaxed_in": "r²SCAN+U (U = 1.7 eV on Mn)", "starting_structure": "a guess, made by putting other elements into a known structure and scaling its cell"}, "ground_state": {"method": "r²SCAN+U", "program": "dft", "energy_above_hull_meV_per_atom": 163, "band_gap_eV": 1.08, "magnetic_order": "antiferromagnetic"}, "notes_on_the_results": {"notes": ["The remaining notes are on the crystal's structure and ground state.", "The crystal's relaxation moved far from the starting structure.", "The crystal lies 163 meV per atom above another structure of this formula, a measured one (COD 1008125) in space group I4/mmm."]}, "run_times": {"this_property": ["HSE06 single point with band energies (28 atoms, 24 k-points, bands at 4 k-points, spin-polarised): 4.7 min on 16 vCPUs (AMD EPYC)."]}}